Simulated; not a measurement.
{"formula": "K4W2O6S2·3H2O", "space_group": "C2/c", "property": "band gap under pressure", "method": {"name": "r²SCAN, from cells of slightly less and more volume with the shape and atoms relaxed, at 0 K", "program": "dft", "known_error": "In our tests of r²SCAN on nine mostly stiff crystals without moments, the gap's dE/d ln V was on average 1.0 eV from the measured one and its dE/dP 7 meV per GPa, though a soft crystal's error per GPa can be many times that."}, "notes": ["The slopes leave out spin–orbit coupling, which can change them.", "The remaining notes are on the crystal's structure and ground state.", "In a wide-gap oxide of Ti, V, Nb, Ta, Mo or W, the gap in r²SCAN is typically 0 to 15% below the measured edge of absorption, by our tests."], "caution": "Some of these results are doubtful; see the notes after them.", "structure": {"cell": {"a": 9.9, "b": 8.361, "c": 18.52, "beta": 99.3}, "sites": [["K", "8f", 0.0684, 0.1942, 0.0619], ["K", "8f", 0.2074, 0.0128, 0.7858], ["W", "8f", 0.0743, 0.3835, 0.8794], ["O", "4e", 0, 0.2085, 0.25], ["O", "8f", 0.0206, 0.4414, 0.1496], ["O", "8f", 0.1621, 0.41, 0.9696], ["O", "8f", 0.1939, 0.1132, 0.429], ["O", "8f", 0.1986, 0.3422, 0.8237], ["H", "8f", 0.005, 0.2833, 0.2098], ["H", "8f", 0.2397, 0.305, 0.5784], ["H", "8f", 0.2449, 0.0431, 0.4662], ["S", "8f", 0.0663, 0.1729, 0.6233]], "relaxed_in": "r²SCAN", "starting_structure": "a calculated one from the Materials Project"}, "values": {"gap_slope_with_pressure_meV_per_GPa": -9.2, "gap_slope_with_log_volume_eV": 0.21, "least_direct_gap_slope_with_log_volume_eV": -0.09, "hydrostatic_bulk_modulus_GPa": 23.1}, "ground_state": {"method": "r²SCAN", "program": "dft", "energy_above_hull_meV_per_atom": 0, "band_gap_eV": 4.26, "band_gap_with_spin_orbit_eV": 4.22, "magnetic_order": "none"}, "notes_on_the_results": {"notes": ["With 2% less and more volume (steps of 0.02 in ln V), and the shape and atoms relaxed, the pressure changes by +0.49 and −0.44 GPa, which is a bulk modulus of 23.1 GPa. Each 1% of volume changes a by 0.30%, b by 0.24% and c by 0.48%, and the angles too.", "The r²SCAN gap changes by −4 meV when squeezed and by +4 meV when stretched, so dE/d ln V is 0.21 eV and dE/dP is −9.2 meV per GPa.", "The least direct gap changes by +2 meV when squeezed and by −2 meV when stretched, so its dE/d ln V is −0.09 eV and its dE/dP is 3.7 meV per GPa.", "A slope of under 1 eV in the volume is within the method's error, so even its sign is unsure."]}, "run_times": {"this_property": ["r²SCAN relaxation in a fixed cell, 9 runs (46 atoms, 64 k-points): from 24 s (4 steps) to 1.7 min (6 steps) on 16 vCPUs, summing to 9.8 min.", "r²SCAN single point with band energies, 3 runs (46 atoms, 15 k-points): from 14 s to 42 s (both of those: bands at 34 k-points) on 16 vCPUs, summing to 82 s.", "Together these used 3.0 vCPU-hours."]}}